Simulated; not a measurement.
{"material": "amorphous SiO₂/largely crystalline HfO₂ with an oxide layer of 75% La and 25% Lu", "family": "dipole layers between amorphous silica and largely crystalline hafnia", "design": {"dopant": "Lu", "codopant": "La", "share": 75}, "added_cations_1e14_per_cm2": {"La": 5.44, "Lu": 1.81}, "method": "Learned potentials made this structure. NEP89 quenched the two films, and PET-MAD relaxed them, and then, with every mass set to 25 u, melted the middle of the stack at 5000 K, held it at 3200 K for 4.5 ps, cooled it to 1400 K in 9 ps and then to 100 K, and relaxed it. r²SCAN at 500 eV (PAW, Γ point, dipole correction) then relaxed it for up to 12 steps, towards 0.12 eV/Å. Atoms tagged 0 stayed where the potentials put them, and those tagged 2 moved as one body. The undoped stacks' and crystalline oxides' values were calculated beforehand in the DFT code, with the same PAW files. A threshold shift is the vacuum step of a blank, which is the same stack with a layer of HfO₂, less this stack's.", "check_against_measurements": "This method missed its check: for six elements, differences between mean shifts were 0.32 V off, where 0.25 was allowed and predicting no change gives 0.44. That supports a large change's direction, and not its size. The other quantities are unchecked. No measured shift was compared for Lu.", "limits": "There is no silicon channel, gate metal or fixed charge, and the layer was put at the interface by hand. The potentials have no explicit long-range electrostatics. PET-MAD's energies favour large dipoles more than r²SCAN's do, so it probably exaggerates differences between layers. The slab's free faces can set its gap. The melt's height is fixed by an assumed volume for each oxide, which the added thickness mostly repeats.", "note": "This is one small glass. Its step scatters from glass to glass by 0.6 to 1.2 V, depending on the layer, so only the mean of many is a prediction. A state's shares are as the DFT code divides it among the atoms, and another division would give other shares.", "zero_of_the_shifts": "The blank only adds HfO₂ to HfO₂, which should shift nothing, yet its vacuum step lies 0.26 ± 0.05 V from that of the stack with no layer, for an unknown cause. So the zero of these shifts is unsure by about that much, and those from the blank were mostly more negative than the measured ones.", "threshold_shift_of_all_cells_V": {"mean": -0.518, "standard_error": 0.065, "cells": 128, "mean_from_the_stack_with_no_layer": -0.254}, "r2SCAN": {"vacuum_step_hafnia_less_silica_eV": -0.549, "slab_gap_eV": 4.351, "highest_filled_state_shares": {"Si": 0.0, "O": 0.93, "Hf": 0.03, "La": 0.02, "Lu": 0.02}, "lowest_empty_state_shares": {"Si": 0.01, "O": 0.39, "Hf": 0.55, "La": 0.04, "Lu": 0.0}, "threshold_shift_V": -0.855, "largest_force_left_eV_per_angstrom": 0.11, "dopants": {"La": {"effective_coordination_number": 6.05, "oxygen_bond_angstrom": 2.481, "share_of_its_oxygens_on_Si": 0.56, "share_of_its_oxygens_on_Hf": 0.6}, "Lu": {"effective_coordination_number": 5.11, "oxygen_bond_angstrom": 2.163, "share_of_its_oxygens_on_Si": 0.67, "share_of_its_oxygens_on_Hf": 0.33}}, "Si_O_Si_bridges": 39, "oxygens_on_one_Si": 18, "O_O_bonds": 0}, "structure_from_the_learned_potentials": {"cell_angstrom": [10.5, 10.5, 29.0], "elements": "Si O Si O O Si Si O Si O O O O Si O Si O O O O Si O Si O O Si Si Si O O O O Si O O Si O O O Si O O O Si O Si O O O O O O O Si Si O O O O O O O Si Si Si O Si O O Si O O O Hf O O O Hf Hf O Hf O O O O O O O O O O Hf O O O Hf O O O Hf O O O O O Hf O O O Hf O Hf O Hf Hf O Hf O O O O O Hf Hf O Hf Hf O O O Hf O Hf Hf O O Hf O O O Hf O Hf Hf O O La La La O O O O O La O O O Lu Lu La O O La", "tags": "00001100011011111111101000011110101011010100110101001100111000000000110012211121221212212221111111212211222122122122121112221111221221122122211111111111111111111111", "positions_angstrom": [[4.75, 7.036, 8.518], [2.42, 5.132, 5.772], [0.911, 1.338, 6.037], [9.968, 1.146, 5.268], [3.677, 10.076, 14.653], [7.247, 5.52, 9.208], [4.015, 5.354, 6.15], [6.361, 6.863, 8.728], [9.177, 10.267, 5.701], [10.201, 8.366, 9.592], [1.901, 0.081, 16.703], [8.077, 5.046, 7.871], [6.305, 2.599, 14.284], [3.798, 1.205, 10.534], [6.239, 4.277, 9.78], [9.895, 9.663, 10.593], [2.751, 4.483, 10.418], [0.648, 9.923, 11.52], [4.359, 0.9, 9.043], [2.242, 8.587, 9.368], [1.586, 4.68, 9.263], [4.184, 5.686, 7.759], [3.249, 8.57, 10.639], [8.884, 2.545, 7.983], [4.571, 6.675, 5.362], [6.017, 2.934, 6.125], [1.333, 4.062, 6.366], [7.388, 3.346, 13.419], [2.987, 7.943, 12.089], [4.675, 4.675, 16.505], [3.625, 10.15, 11.091], [9.097, 10.41, 7.341], [4.706, 6.143, 15.753], [2.568, 8.235, 5.381], [2.366, 1.901, 10.909], [8.727, 3.839, 7.01], [1.234, 3.75, 12.702], [6.845, 1.532, 9.723], [7.56, 3.459, 5.921], [7.94, 8.743, 12.889], [10.188, 4.301, 6.373], [7.319, 3.044, 11.801], [1.618, 2.688, 5.531], [0.97, 7.788, 8.734], [1.149, 6.199, 8.98], [1.766, 3.388, 11.266], [4.386, 8.223, 7.458], [0.488, 3.85, 10.205], [6.209, 0.022, 7.377], [9.658, 0.551, 9.716], [0.701, 8.116, 7.199], [10.209, 9.089, 5.181], [10.108, 5.568, 14.454], [2.715, 0.668, 15.381], [6.171, 10.5, 5.747], [0.667, 1.459, 7.637], [8.165, 5.866, 10.46], [4.865, 2.294, 11.154], [4.372, 7.493, 10.049], [5.818, 1.536, 5.286], [7.659, 10.104, 5.171], [1.819, 3.884, 7.888], [4.148, 8.184, 5.835], [5.887, 1.155, 8.487], [1.2, 8.951, 5.895], [4.926, 4.071, 5.733], [9.696, 1.158, 8.227], [5.078, 9.391, 5.246], [8.52, 7.243, 13.194], [6.314, 2.839, 10.584], [1.77, 10.483, 5.907], [5.759, 2.565, 7.696], [6.763, 6.153, 18.132], [4.4, 2.58, 23.404], [0.399, 9.584, 21.816], [6.966, 4.377, 20.174], [4.433, 4.489, 19.37], [5.435, 9.371, 19.627], [7.065, 7.83, 22.302], [1.109, 8.022, 17.036], [4.402, 6.079, 23.403], [3.256, 0.831, 23.826], [9.111, 1.802, 19.429], [5.698, 7.829, 23.774], [3.858, 7.216, 16.657], [0.401, 6.082, 21.816], [5.65, 9.583, 21.818], [9.22, 6.558, 19.039], [0.446, 4.33, 23.771], [8.175, 2.58, 22.013], [8.178, 6.081, 22.011], [2.92, 4.17, 17.68], [6.882, 7.908, 20.164], [1.898, 4.46, 16.016], [1.555, 4.268, 20.28], [5.556, 6.076, 19.74], [6.922, 2.951, 18.036], [1.708, 1.02, 20.041], [8.506, 4.331, 23.824], [0.552, 5.97, 19.697], [5.647, 2.582, 21.817], [3.258, 7.831, 23.825], [1.547, 2.676, 17.994], [1.543, 7.723, 20.032], [0.396, 2.579, 21.813], [9.651, 2.579, 23.401], [3.255, 4.331, 23.829], [8.107, 9.664, 14.218], [5.697, 4.33, 23.773], [9.654, 9.58, 23.404], [6.319, 0.794, 19.87], [9.65, 6.079, 23.401], [0.449, 0.832, 23.773], [8.158, 4.657, 18.308], [1.814, 4.331, 22.3], [2.928, 9.582, 22.014], [2.692, 0.992, 18.307], [5.65, 6.08, 21.816], [6.544, 0.752, 16.558], [2.116, 5.868, 18.324], [9.439, 1.451, 16.485], [8.508, 0.832, 23.828], [4.402, 9.581, 23.403], [7.064, 0.831, 22.302], [6.146, 6.766, 15.276], [2.628, 7.904, 18.296], [8.0, 7.954, 18.251], [8.914, 9.713, 18.088], [2.925, 2.582, 22.015], [2.928, 6.08, 22.014], [5.681, 2.774, 19.677], [5.698, 0.832, 23.775], [1.814, 0.83, 22.299], [8.24, 6.153, 15.041], [6.238, 8.958, 17.866], [8.176, 9.581, 22.02], [1.816, 7.831, 22.3], [4.237, 2.254, 18.381], [8.507, 7.828, 23.828], [0.448, 7.832, 23.772], [7.064, 4.331, 22.3], [10.021, 4.263, 18.84], [8.136, 1.045, 17.873], [0.357, 2.598, 19.724], [6.283, 8.521, 12.802], [8.385, 4.623, 16.348], [1.641, 6.659, 15.138], [0.176, 3.111, 15.194], [9.535, 5.131, 12.125], [8.975, 3.175, 13.631], [3.925, 6.081, 14.299], [7.173, 4.996, 13.464], [0.859, 8.591, 14.238], [8.56, 9.328, 11.488], [5.975, 9.402, 15.4], [3.645, 9.763, 18.693], [8.547, 7.671, 16.306], [3.546, 1.893, 16.016], [5.566, 2.6, 16.204], [2.002, 9.764, 13.017], [5.326, 6.555, 12.544], [4.304, 7.57, 19.626], [1.502, 1.022, 14.353], [10.141, 9.635, 15.858]]}, "structure_after_r2SCAN": {"cell_angstrom": [10.5, 10.5, 29.0], "elements": "Si O Si O O Si Si O Si O O O O Si O Si O O O O Si O Si O O Si Si Si O O O O Si O O Si O O O Si O O O Si O Si O O O O O O O Si Si O O O O O O O Si Si Si O Si O O Si O O O Hf O O O Hf Hf O Hf O O O O O O O O O O Hf O O O Hf O O O Hf O O O O O Hf O O O Hf O Hf O Hf Hf O Hf O O O O O Hf Hf O Hf Hf O O O Hf O Hf Hf O O Hf O O O Hf O Hf Hf O O La La La O O O O O La O O O Lu Lu La O O La", "tags": "00001100011011111111101000011110101011010100110101001100111000000000110012211121221212212221111111212211222122122122121112221111221221122122211111111111111111111111", "positions_angstrom": [[4.75, 7.036, 8.518], [2.42, 5.132, 5.772], [0.911, 1.338, 6.037], [9.968, 1.146, 5.268], [3.905, 10.095, 14.468], [7.24, 5.511, 9.214], [4.015, 5.354, 6.15], [6.361, 6.863, 8.728], [9.177, 10.267, 5.701], [10.224, 8.396, 9.596], [2.302, 0.093, 16.619], [8.077, 5.046, 7.871], [6.762, 2.532, 14.211], [3.921, 1.166, 10.587], [6.287, 4.226, 9.772], [10.004, 9.737, 10.562], [2.916, 4.475, 10.3], [0.824, 10.066, 11.346], [4.378, 0.916, 9.058], [2.276, 8.556, 9.317], [1.665, 4.685, 9.259], [4.184, 5.686, 7.759], [3.236, 8.515, 10.637], [8.884, 2.545, 7.983], [4.571, 6.675, 5.362], [6.017, 2.934, 6.125], [1.333, 4.062, 6.366], [7.822, 3.276, 13.319], [2.779, 7.955, 12.045], [5.084, 4.808, 16.343], [3.732, 10.09, 11.075], [9.097, 10.41, 7.341], [5.158, 6.242, 15.532], [2.568, 8.235, 5.381], [2.532, 1.915, 11.008], [8.727, 3.839, 7.01], [1.597, 3.944, 12.706], [6.906, 1.497, 9.678], [7.56, 3.459, 5.921], [8.162, 8.866, 12.933], [10.188, 4.301, 6.373], [7.532, 3.033, 11.714], [1.618, 2.688, 5.531], [0.97, 7.788, 8.734], [1.125, 6.186, 9.012], [2.003, 3.445, 11.276], [4.386, 8.223, 7.458], [0.646, 3.836, 10.269], [6.209, 0.022, 7.377], [9.652, 0.596, 9.71], [0.701, 8.116, 7.199], [10.209, 9.089, 5.181], [10.477, 5.704, 14.232], [3.037, 0.706, 15.262], [6.171, 10.5, 5.747], [0.667, 1.459, 7.637], [8.047, 5.92, 10.537], [5.032, 2.208, 11.215], [4.38, 7.474, 10.051], [5.818, 1.536, 5.286], [7.659, 10.104, 5.171], [1.819, 3.884, 7.888], [4.148, 8.184, 5.835], [5.887, 1.155, 8.487], [1.2, 8.951, 5.895], [4.926, 4.071, 5.733], [9.696, 1.158, 8.227], [5.078, 9.391, 5.246], [8.593, 7.279, 13.093], [6.442, 2.794, 10.585], [1.77, 10.483, 5.907], [5.759, 2.565, 7.696], [7.337, 6.191, 17.974], [4.86, 2.732, 23.198], [0.86, 9.736, 21.609], [7.441, 4.5, 19.997], [4.913, 4.63, 19.208], [5.916, 9.496, 19.41], [7.526, 7.982, 22.095], [1.59, 7.996, 16.775], [4.862, 6.231, 23.197], [3.717, 0.983, 23.62], [9.417, 2.514, 19.052], [6.159, 7.981, 23.567], [4.354, 7.416, 16.349], [0.862, 6.234, 21.609], [6.11, 9.735, 21.611], [9.678, 6.656, 19.056], [0.907, 4.482, 23.564], [8.636, 2.732, 21.806], [8.638, 6.233, 21.804], [3.342, 4.342, 17.506], [7.342, 8.029, 19.992], [2.323, 4.704, 15.864], [2.035, 4.414, 20.062], [6.052, 6.206, 19.52], [7.268, 3.114, 17.815], [2.107, 1.207, 19.829], [8.966, 4.482, 23.617], [1.078, 6.184, 19.487], [6.107, 2.734, 21.611], [3.718, 7.983, 23.619], [1.985, 2.783, 17.732], [2.034, 7.944, 19.79], [0.857, 2.731, 21.606], [10.111, 2.731, 23.194], [3.715, 4.483, 23.622], [8.427, 9.686, 14.289], [6.157, 4.481, 23.567], [10.114, 9.731, 23.198], [6.861, 0.936, 19.663], [10.111, 6.231, 23.194], [0.91, 0.983, 23.566], [8.741, 4.638, 18.237], [2.275, 4.483, 22.093], [3.388, 9.733, 21.807], [3.136, 1.124, 18.13], [6.11, 6.232, 21.61], [6.895, 0.842, 16.515], [2.739, 6.06, 18.21], [9.804, 1.541, 16.373], [8.968, 0.984, 23.622], [4.862, 9.733, 23.196], [7.525, 0.982, 22.096], [6.643, 6.82, 15.161], [3.113, 8.07, 18.023], [8.505, 8.025, 18.171], [9.295, 9.881, 18.089], [3.385, 2.733, 21.808], [3.389, 6.231, 21.807], [6.118, 2.932, 19.482], [6.158, 0.984, 23.568], [2.274, 0.982, 22.092], [8.681, 6.219, 15.044], [6.727, 8.983, 17.688], [8.637, 9.733, 21.813], [2.276, 7.982, 22.093], [4.648, 2.41, 18.223], [8.968, 7.98, 23.621], [0.909, 7.984, 23.565], [7.524, 4.482, 22.093], [10.734, 4.553, 18.416], [8.482, 1.194, 17.755], [0.841, 2.851, 19.47], [6.517, 8.728, 12.84], [8.926, 4.635, 16.235], [2.122, 6.81, 14.713], [0.537, 3.282, 15.157], [9.813, 5.196, 12.048], [9.421, 3.117, 13.407], [4.477, 6.119, 14.05], [7.673, 4.928, 13.454], [1.012, 8.718, 14.089], [8.742, 9.439, 11.534], [6.203, 9.478, 15.343], [4.164, 9.934, 18.472], [9.124, 7.699, 16.276], [3.955, 1.876, 15.882], [5.942, 2.688, 16.09], [2.124, 9.942, 12.897], [6.159, 6.547, 12.431], [4.803, 7.705, 19.364], [1.78, 1.148, 14.329], [10.518, 9.727, 15.831]]}, "run_times": ["melt and quench of 2 cells with the learned potential PET-MAD, 64 runs (164 atoms): 2,238 to 6,788 s each on 4 vCPUs (AMD EPYC, Intel Xeon).", "r²SCAN relaxation, 128 runs (164 atoms): 142 to 1,430 s each on 16 vCPUs (AMD EPYC, Intel Xeon).", "HSE06 single point, 4 runs (164 atoms): 454 to 847 s each on 16 vCPUs (AMD EPYC, Intel Xeon)."]}